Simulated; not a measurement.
{"formula": "MnRhIr2", "space_group": "I-4m2", "property": "altermagnetism and spin splitting", "method": {"name": "r²SCAN", "program": "dft", "known_error": "Its classing of a given order agreed with a second analysis for all 137 antiferromagnets in our tests, so it is as sure as the calculated order and structure."}, "notes": ["The values leave out spin–orbit coupling.", "The remaining notes are on the crystal's structure and ground state.", "r²SCAN can give a metal moments that are too large, or that the real one lacks, and can choose the wrong order."], "values": {"is_altermagnet": false, "largest_spin_moment_within_a_sphere_μB": 3.62}, "structure": {"cell": {"a": 3.808, "c": 7.649}, "sites": [["Mn", "2a", 0, 0, 0], ["Rh", "2c", 0, 0.5, 0.25], ["Ir", "2b", 0, 0, 0.5], ["Ir", "2d", 0, 0.5, 0.75]], "relaxed_in": "r²SCAN", "starting_structure": "a calculated one from the Alexandria database"}, "ground_state": {"method": "r²SCAN", "program": "dft", "energy_above_hull_meV_per_atom": 6, "magnetic_order": "antiferromagnetic"}, "notes_on_the_results": {"notes": ["In the calculated order, spins are parallel out to 3.81 Å, and opposed in all of the Mn–Mn pairs at 4.68 Å and in none at 5.39 Å. The real crystal's pattern can be another.", "It isn't an altermagnet, since a translation takes one spin's atoms to the other's, which makes the two spins' bands the same at every k-point. None of the orders that were searched is one."]}}